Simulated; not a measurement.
{"formula": "InSb", "space_group": "F-43m", "property": "a dopant's or impurity's charge states, levels and formation energy", "of": {"defect": "Mn on In's site"}, "series": ["Guests on In's site in InSb (F-43m)", "Mn on In's site in different crystals"], "results": {"r²SCAN+rVV10": {"method": {"name": "r²SCAN+rVV10 supercell at one k-point, searched from several starting structures in PBEsol, corrected for its size, and set against HSE06's band edges, with the energies of the states that are stable or nearly so from a larger supercell of 128 atoms at four k-points", "program": "VASP 6.6.1 for the supercells and the alignment of the band edges, and our DFT code for the host's permittivities, gap in HSE06 and competing phases, with our own scripts for the search, the relaxations and the size correction", "known_error": "As it's run here, against 45 measured levels of 3d metals on a site (19 in Si or Ge), this method was 0.21 eV off on average, or 17% of the gap (101% at worst), and mostly too high, where guessing mid-gap is 24% off. Any that it didn't find in the gap (8) count as at its edge. That missed our pass mark, since it often mistook the change from one guest to another. As it's run here, 30 levels of 3d metals were 0.19 eV from measured ones on average, or 22% of their mean depth, and mostly too high. Any that it didn't find in the gap (1) count as at its edge. For impurities of all sorts it missed our pass mark in Ge, since it lacked over a fifth of the levels and it often mistook the change from one guest to another: 29 levels were 24% of the gap off on average, and mostly too high. The tests of the method as it's run here weren't blind: the calculation, and our rules for which values count, were refined after results on those cases had been seen, though nothing was fitted to them. With earlier builds and no larger supercell, a blind test passed our mark on 28 levels of Ti to Cu, nearly all in tetrahedral semiconductors, whose depths were 0.18 eV from measured ones on average (21% of the mean depth), though both in gaps of over 3.5 eV were 0.8 eV too high. Formation energies were checked only for 8 interstitial 3d metals in Si, and were 0.43 eV (16%) from measured ones on average, and mostly too low.", "formation_energies": "They are VASP's, all shifted by under 0.01 eV, which is our DFT code's difference from it on single points at a charge of −1, each with its own elements. That is because VASP's PAW files here are lighter."}, "values": {"host_band_gap_in_HSE06_eV": 0.36, "stable_charges": [0, -1], "further_charges_may_be_stable": true, "transition_levels": [{"charges": "0/-1", "above_valence_band_eV": null, "below_conduction_band_eV": null}], "formation_energy_with_fermi_level_at_valence_band_top_eV": {"0": null, "-1": 1.06}, "formation_energy_with_fermi_level_in_mid_gap_eV": 0.88, "growth_for_these_energies": {"favours_the_defect": "most", "chemical_potentials_from_elements_at_0_K_eV": {"Mn": -0.21, "In": -0.02}, "in_equilibrium_with": ["solid MnSb from the Materials Project"]}, "unpaired_electrons": {"-1": 5}}, "bader_charges": {"method": "Bader's partition of r²SCAN+rVV10's density in our DFT code, on VASP's structures and spins, in units of e. They are usually much smaller than formal charges.", "by_the_cell's_charge": {"−1": {"guest": 0.78, "atom_that_it_replaces": 0.53, "nearest_neighbours": [{"element": "Sb", "count": 4, "mean_charge": -0.63, "in_the_perfect_crystal": -0.53}]}}}, "second_code": {"method": "Our DFT code repeated the stable states in r²SCAN+rVV10 as single points on VASP's structures and spins, with its own PAW files and its own energies of the elements. It then searched each for a lower electronic state, with the spin free and the atoms held. The structures, the band edges, any change in a larger supercell and any hydrogen-like estimate are taken from the first calculation, so those aren't checked.", "formation_energy_from_the_elements_in_mid_gap": {"VASP_eV": 0.69, "dft_eV": 0.69, "difference_as_percent": 0.1}, "search_by_charge": {"−1": "It found no state more than 0.05 eV lower."}}}, "HSE06": {"method": {"name": "HSE06 supercell at one k-point, with the atoms relaxed from where r²SCAN+rVV10 left them after a search in PBEsol, and corrected for its size, with r²SCAN+rVV10's changes of energy in a larger supercell of 128 atoms at four k-points", "program": "Our DFT code, after the semilocal runs in VASP 6.6.1, with our own scripts for the search, the relaxations and the size correction", "known_error": "As it's run here, against 45 measured levels of 3d metals on a site (19 in Si or Ge), this method was 0.18 eV off on average, or 16% of the gap (101% at worst), where guessing mid-gap is 24% off. Any that it didn't find in the gap (7) count as at its edge. That missed our pass mark, since it often mistook the change from one guest to another. As it's run here, 30 levels of 3d metals were 0.18 eV from measured ones on average, or 21% of their mean depth. Any that it didn't find in the gap (5) count as at its edge. For impurities of all sorts it missed our pass mark in Ge, since it lacked over a fifth of the levels and it often mistook the change from one guest to another: 30 levels were 24% of the gap off on average, and mostly too high. The tests of the method as it's run here weren't blind: the calculation, and our rules for which values count, were refined after results on those cases had been seen, though nothing was fitted to them."}, "values": {"host_band_gap_eV": 0.36, "stable_charges": [0, -1], "further_charges_may_be_stable": true, "transition_levels": [{"charges": "0/-1", "above_valence_band_eV": null, "below_conduction_band_eV": null}]}}, "DD-RSH-CAM": {"method": {"name": "DD-RSH-CAM supercell at one k-point, with the atoms relaxed from where r²SCAN+rVV10 left them after a search in PBEsol, and corrected for its size, with r²SCAN+rVV10's changes of energy in a larger supercell of 128 atoms at four k-points", "program": "Our DFT code, after the semilocal runs in VASP 6.6.1, with our own scripts for the search, the relaxations and the size correction", "known_error": "As it's run here, against 42 measured levels of 3d metals on a site (19 in Si or Ge), this method was 0.23 eV off on average, or 19% of the gap (89% at worst), where guessing mid-gap is 24% off. Any that it didn't find in the gap (7) count as at its edge. That missed our pass mark, since it often mistook the change from one guest to another. It gave no value for 3 more. As it's run here, 27 levels of 3d metals were 0.44 eV from measured ones on average, or 51% of their mean depth. We count that as a miss. Any that it didn't find in the gap (7) count as at its edge. It gave no value for 3 more, which may be the harder ones. For impurities of all sorts it missed our pass mark in Ge, since it lacked over a fifth of the levels and it often mistook the change from one guest to another: 30 levels were 23% of the gap off on average, and mostly too high. The tests of the method as it's run here weren't blind: the calculation, and our rules for which values count, were refined after results on those cases had been seen, though nothing was fitted to them."}, "values": {"host_band_gap_eV": 0.44, "stable_charges": [0, -1], "further_charges_may_be_stable": true, "transition_levels": [{"charges": "0/-1", "above_valence_band_eV": null, "below_conduction_band_eV": null}]}}}, "agreement": "The functionals r²SCAN+rVV10, HSE06 and DD-RSH-CAM agree that this defect can turn negative (an acceptor level), and that it is stable at a charge of 0 and −1. A level counts here however deep it is, and needn't dope the crystal. Further charges may be stable in each. No level has a value in two of them. Levels that aren't settled in r²SCAN+rVV10, HSE06 and DD-RSH-CAM are left out of this comparison, and may differ more. These results aren't independent: the hybrids start from r²SCAN+rVV10's structures and spins, or from each other's, and try no other charge, and r²SCAN+rVV10 takes HSE06's band edges.", "formation_energy_from_the_elements_in_mid_gap": {"about": "The guest comes from its element at 0 K, and any atom that it replaces returns to its own, so no compound limits their chemical potentials. The Fermi level is in the middle of HSE06's gap, and each method has its own lowest charge there. The elements have r²SCAN's structures and magnetic orders in each method, but for weak moments and moves worth under 0.05 eV, and any change that r²SCAN found in a larger supercell is added in each. Unless it's noted otherwise, the r²SCAN and rev-vdW-DF2 values are VASP's, shifted by our DFT code's difference from it on single points in r²SCAN. The HSE06 value comes from the same code and supercells as its levels, with no dispersion forces. The rev-vdW-DF2 value comes from single points in VASP on r²SCAN's structures and spins, at each charge within 0.5 eV of the lowest in r²SCAN. HSE06's and rev-vdW-DF2's formation energies haven't been checked against measurements.", "r²SCAN+rVV10": {"program": "VASP, shifted towards our DFT code", "charge": -1, "energy_eV": 0.69}, "HSE06": {"no_value": "It isn't settled in this method."}, "rev-vdW-DF2": {"program": "VASP, shifted towards our DFT code", "charge": -1, "energy_eV": 1.1}, "agreement": {"on_the_sign": "they agree", "spread_eV": 0.41, "spread_as_percent_of_the_mean_size": 46}}, "explaining_quantities": {"about": "These are for the first supercell, and the charges that came out stable, except those whose energy is only an estimate. Each functional relaxes from the last one's structure, and stops once it's predicted to gain under 8 meV more (16 in r²SCAN, after its first step), so distances may be a few hundredths of an Å off its own minimum, or still the last one's. One k-point can split bonds that should be equal, by as much as 6% for a soft centre in a narrow gap, and so a splitting of that size doesn't show a real distortion. A guest's move off its site may be false too. Orbitals are Kohn–Sham ones at the supercell's one k-point, which misses the band edges, and count from that functional's own valence-band top with no correction for the cell's charge, so they aren't transition levels. The nearest atoms needn't all be bonded.", "host_band_edges_on_r²SCAN+rVV10's_structure_with_the_mean_potentials_aligned": {"r²SCAN+rVV10": {"valence_band_top_eV": 0.0, "conduction_band_bottom_eV": 0.11}, "HSE06": {"valence_band_top_eV": -0.2, "conduction_band_bottom_eV": 0.16}}, "host_static_permittivity_in_HSE06_principal_values": [16.0, 16.0, 16.0], "r²SCAN+rVV10": {"moments_and_shares": "within VASP's atomic spheres", "nearest_atoms_of_the_replaced_atom_Å": {"Sb": [2.82, 2.82, 2.82, 2.82]}, "by_charge": {"-1": {"nearest_atoms_Å": {"Sb": [2.7, 2.7, 2.71, 2.71]}, "guest_off_its_site_Å": 0.1, "largest_move_of_a_host_atom_Å": 0.19, "the_cell's_moment_μB": 5, "moment_on_the_guest_μB": 4.27, "highest_filled_orbital": {"eV": 0.05, "percent_on_the_guest": 8}, "lowest_empty_orbital": {"eV": 1.2, "percent_on_the_guest": 13}}}}, "HSE06": {"moments_and_shares": "Hirshfeld's and Voronoi's, in our DFT code", "nearest_atoms_of_the_replaced_atom_Å": {"Sb": [2.82, 2.82, 2.82, 2.82]}, "by_charge": {"-1": {"is_settled": false, "nearest_atoms_Å": {"Sb": [2.73, 2.73, 2.74, 2.74]}, "guest_off_its_site_Å": 0.09, "largest_move_of_a_host_atom_Å": 0.14, "the_cell's_moment_μB": 5, "moment_on_the_guest_μB": 4.61, "highest_filled_orbital": {"eV": -0.05, "percent_on_the_guest": 4}, "lowest_empty_orbital": {"eV": 1.58, "percent_on_the_guest": 3}}}}, "DD-RSH-CAM": {"moments_and_shares": "Hirshfeld's and Voronoi's, in our DFT code", "nearest_atoms_of_the_replaced_atom_Å": {"Sb": [2.82, 2.82, 2.82, 2.82]}, "by_charge": {"-1": {"is_settled": false, "nearest_atoms_Å": {"Sb": [2.76, 2.76, 2.77, 2.77]}, "guest_off_its_site_Å": 0.09, "largest_move_of_a_host_atom_Å": 0.12, "the_cell's_moment_μB": 5, "moment_on_the_guest_μB": 4.77, "highest_filled_orbital": {"eV": -0.05, "percent_on_the_guest": 3}, "lowest_empty_orbital": {"eV": 1.6, "percent_on_the_guest": 1}}}}}, "structure": {"host": {"relaxed_in": "r²SCAN+rVV10", "relaxed_by": "our DFT code", "cell": {"a": 6.521}, "sites": [["In", "4a", 0, 0, 0], ["Sb", "4c", 0.25, 0.25, 0.25]], "starting_structure": "a measured one from the Crystallography Open Database"}, "defect_in_r²SCAN+rVV10": {"supercell_vectors_Å": [[9.781, 0.0, -9.781], [0.0, 9.781, -9.781], [9.781, 9.781, 0.0]], "the_16_nearest_atoms_from_the_guest_by_charge_Å": {"-1": [["Sb", -1.58, -1.49, 1.61], ["Sb", 1.61, -1.49, -1.58], ["Sb", -1.52, 1.66, -1.51], ["Sb", 1.53, 1.63, 1.53], ["In", 0.06, -3.15, -3.23], ["In", -3.23, -3.15, 0.05], ["In", -3.21, 0.16, -3.21], ["In", -0.02, -3.15, 3.26], ["In", 3.27, -3.15, -0.02], ["In", 3.23, 0.15, 3.23], ["In", -3.23, 0.08, 3.26], ["In", 3.26, 0.07, -3.23], ["In", -0.01, 3.33, -3.21], ["In", -3.21, 3.33, -0.01], ["In", 3.24, 3.32, 0.04], ["In", 0.05, 3.32, 3.23]]}}}, "notes": {"on all the methods": ["Charges from +4 to −4 were calculated, in a supercell of 54 atoms whose images lie 13.8 Å apart. There, at one mean-value k-point, away from Γ, VASP relaxed 50 defect structures with PBEsol, and then, with r²SCAN+rVV10, the best at each charge that the defect held. A relaxation stops, often at its first step in the second functional, once it is predicted to gain under 4 meV more in the first or 8 meV in the second (16 after its first step), and that gain is counted. One that runs out of steps may have up to 50 meV left. The size correction (after Kumagai and Oba) uses a static permittivity of 16.0, from our DFT code's perturbation theory with HSE06. That permittivity may not be converged. Of the structures in PBEsol, 4 began from random distortions, at a charge of −1. Where PBEsol left other forms near the best there, the lowest few were relaxed in r²SCAN+rVV10 too. That stage found no clearly lower state that is counted.", "Only the nearest neighbours are listed, so longer bonds may be left out.", "Every value leaves out spin–orbit coupling.", "The host was relaxed with its symmetry kept. On a coarser k-mesh that both codes took, VASP's gap with the supercell's PAW files differs from our DFT code's in HSE06 by +0.021 eV (+5.8%), and in DD-RSH-CAM by +0.098 eV (+22.5%). The conduction-band bottom is set by our DFT code's gap, so depths below it from VASP's cells would change by as much against VASP's own.", "DD-RSH-CAM's share of exact exchange comes from the electronic permittivity in HSE06, since r²SCAN nearly closes the gap, and wasn't made self-consistent. Fitted to the screening in the random-phase approximation on r²SCAN's bands, its inverse range is 1.12 Å⁻¹.", "Spin–orbit coupling closes the host's gap in r²SCAN, or nearly does, and may invert its bands, so that gap's change may understate how far the edges move.", "The search can still miss a lower structure. In 91 settled defects of a random sample, twelve further random starting structures at each charge that they held lowered the least energy at some Fermi level by over 0.1 eV in 11, in r²SCAN's first supercell. The median of those falls was 0.4 eV (17% of the gap), and the largest 1.9 eV. Counting unstable charges too, 27 of 424 states fell by over 0.1 eV. This record's values include no such further random structures.", "To scale any error here, 0.1 eV is 28% of this crystal's gap in HSE06. The tests and other runs of ours that the methods' notes cite mostly used earlier builds of the programs."], "on r²SCAN+rVV10": ["Aligned by the mean electrostatic potential, HSE06's valence-band top lies 0.20 eV below r²SCAN+rVV10's, and its conduction-band bottom 0.05 eV above r²SCAN+rVV10's, whose gap is 0.11 eV with the supercell's settings. Spin–orbit coupling is left out, and may narrow that gap by up to a few tenths of an eV. Unless it is said below, a deep level stays put while those edges move, so its depth changes by that edge's shift.", "With r²SCAN+rVV10, VASP also relaxed the states that are stable or nearly so in a larger supercell, of 128 atoms whose images lie 18.4 Å apart, and corrected them likewise. That changed their energies by 0.00 eV at −1. In that cell they and the perfect crystal were last relaxed with four k-points in place of one, which by itself changed their energies by up to 0.01 eV. The results include those changes, while the structures are the first cell's. Any other charge takes the change of the nearest one that was repeated. Counting from the valence-band top, the first cell alone gave (0/−1) not settled.", "The level (0/−1) isn't given: a further hole may well be held like the one before it, but this method can't show how deeply. It isn't known whether the defect can turn positive.", "At a charge of −1, with five unpaired electrons and 94% of the atoms' spin on one Mn, it has 4 Sb at 2.71 Å, where In had 4 Sb at 2.82 Å.", "Where Mn has a partly filled d or f shell, its levels are less sure, since r²SCAN misplaces such a shell.", "These further numbers aren't settled. A state at a charge of 0 isn't counted, since some of the charge is in a band. If it is counted, then by r²SCAN+rVV10's own states, at +2, +1, 0, −1, −2, −3 and −4, (0/−1) lies 0.14 eV above the valence-band top. A carrier in a wide orbital is counted from its band edge there, and moves with it from r²SCAN to HSE06. The energy of so spread a hole depends on the cell. At its one k-point, the perfect crystal's highest filled level lies 0.11 eV below the valence-band top.", "These numbers aren't settled, and are only for information. With the Fermi level at the valence-band top, the formation energy came out at 1.05 eV or less at a charge of 0. A bound isn't a run's energy, but that of the next charge with a weakly bound carrier added.", "With the Fermi level at the valence-band top, the formation energy is 2.68 eV at a charge of −2 and 4.56 eV at −3. By these runs those charges are never stable, and in a larger cell the defect may not keep them.", "No formation energy is given at a charge of +2, where the spin that lay lowest in PBEsol had some of its charge in a band, so that the one that was kept may be an excited state.", "The chemical potentials rest on energies at 0 K in r²SCAN+rVV10, by our DFT code, of the elements, the host and any competing phases, each relaxed within its symmetry and searched for lower magnetic states in small cells. Those phases were picked from lists of known and predicted crystals by earlier calculations and learned potentials' estimates, so one may have been missed. Unmeasured cells that seem to be only the host with a little of the guest weren't counted.", "The formation energy depends only on the difference between the two chemical potentials, and other pairs may give the same."], "on HSE06": ["Our DFT code then relaxed the perfect cell and six of the defect's structures in HSE06, on the same lattice but without dispersion forces. The perfect cell's atoms hardly moved. The valence-band top is the perfect cell's highest level, moved by HSE06's step from its k-point to the true top, and the gap of 0.4 eV is HSE06's by our DFT code. Spin–orbit coupling is left out, and may narrow that gap by up to a few tenths of an eV.", "At each structure's end our DFT code searched for a lower electronic state, with the net spin free. The atoms were held in that search, so it can miss a state that is lower only once they have moved. For the states that count it found none more than 0.03 eV lower.", "With r²SCAN+rVV10, VASP also relaxed the states that are stable or nearly so in a larger supercell, of 128 atoms whose images lie 18.4 Å apart, and corrected them likewise. That changed their energies by 0.00 eV at −1. In that cell they and the perfect crystal were last relaxed with four k-points in place of one, which by itself changed their energies by up to 0.01 eV. HSE06 wasn't run in that cell, and its energies at those charges are given the same changes. Any other charge takes the change of the nearest one that was repeated.", "As the Fermi level rises through the gap, the defect's charge goes from 0 to −1. (0/−1) isn't settled: at a charge of 0, a further hole may well be held like the one before it, but this method can't show by how much. It isn't known whether the defect can turn positive.", "Counting from the valence-band top, the study from r²SCAN+rVV10's energies, in the same gap, has (0/−1) not settled.", "At a charge of −1, with five unpaired electrons and 92% of the atoms' spin on one Mn, it has 4 Sb at 2.74 Å, where In had 4 Sb at 2.82 Å.", "In HSE06 some of the charge is in a band at a charge of +2, 0, −2 and −3, so those are left out.", "The defect's own relaxation in HSE06 gained 0.02 eV at −1.", "Where Mn has a partly filled d or f shell, its levels are less sure, since its starting structures and spins come from semilocal functionals, and a hybrid too can misplace such a shell.", "These further numbers aren't settled. A state at a charge of 0 isn't counted, since some of the charge is in a band. If it is counted, then by HSE06's own states, at +2, 0, −1, −2 and −3, (0/−1) lies 0.11 eV above the valence-band top. The energy of so spread a hole depends on the cell. At its one k-point, the perfect crystal's highest filled level lies 0.17 eV below the valence-band top, and the hole gains up to 0.07 eV by exchange with itself."], "on DD-RSH-CAM": ["Our DFT code then relaxed the perfect cell and six of the defect's structures in DD-RSH-CAM, on the same lattice but without dispersion forces. The perfect cell's atoms hardly moved. The valence-band top is the perfect cell's highest level, moved by DD-RSH-CAM's step from its k-point to the true top, and the gap of 0.4 eV is DD-RSH-CAM's by our DFT code. Spin–orbit coupling is left out, and may narrow that gap by up to a few tenths of an eV. DD-RSH-CAM's share of exact exchange falls from 100% at short range to 7% at long range, which is the inverse of the crystal's electronic permittivity, and is half way between at 0.4 Å.", "At each structure's end our DFT code searched for a lower electronic state, with the net spin free. The atoms were held in that search, so it can miss a state that is lower only once they have moved. For the states that count it found none more than 0.03 eV lower.", "With r²SCAN+rVV10, VASP also relaxed the states that are stable or nearly so in a larger supercell, of 128 atoms whose images lie 18.4 Å apart, and corrected them likewise. That changed their energies by 0.00 eV at −1. In that cell they and the perfect crystal were last relaxed with four k-points in place of one, which by itself changed their energies by up to 0.01 eV. DD-RSH-CAM wasn't run in that cell, and its energies at those charges are given the same changes. Any other charge takes the change of the nearest one that was repeated.", "As the Fermi level rises through the gap, the defect's charge goes from 0 to −1. (0/−1) isn't settled: at a charge of 0, a further hole may well be held like the one before it, but this method can't show by how much. It isn't known whether the defect can turn positive.", "Counting from the valence-band top, the study from r²SCAN+rVV10's energies, in HSE06's gap of 0.4 eV, has (0/−1) not settled.", "At a charge of −1, with five unpaired electrons and 95% of the atoms' spin on one Mn, it has 4 Sb at 2.76 Å, where In had 4 Sb at 2.82 Å.", "In DD-RSH-CAM some of the charge is in a band at a charge of +2, 0, −2 and −3, so those are left out.", "The defect's own relaxation in DD-RSH-CAM gained 0.06 eV at −1.", "Where Mn has a partly filled d or f shell, its levels are less sure, since its starting structures and spins come from semilocal functionals, and a hybrid too can misplace such a shell.", "These further numbers aren't settled. A state at a charge of 0 isn't counted, since some of the charge is in a band. If it is counted, then by DD-RSH-CAM's own states, at +2, 0, −1, −2 and −3, (0/−1) lies 0.15 eV above the valence-band top. The energy of so spread a hole depends on the cell. At its one k-point, the perfect crystal's highest filled level lies 0.15 eV below the valence-band top, and the hole gains up to 0.11 eV by exchange with itself."]}, "run_times": ["HSE06 single point, with a search for lower states, in our DFT code (54 atoms): 302 s on 8 vCPUs (AMD EPYC).", "HSE06 relaxation, with a search for lower states, in our DFT code, 7 runs (54 atoms): 134 to 2,510 s each on 8 vCPUs (AMD EPYC, Intel Xeon).", "HSE06 band edges of the host in our DFT code (2 atoms): 6 s on 16 vCPUs (AMD EPYC).", "DD-RSH-CAM single point, with a search for lower states, in our DFT code (54 atoms): 335 s on 8 vCPUs (AMD EPYC).", "DD-RSH-CAM relaxation, with a search for lower states, in our DFT code, 7 runs (54 atoms): 185 to 4,849 s each on 8 vCPUs (AMD EPYC, Intel Xeon).", "DD-RSH-CAM band edges of the host in our DFT code (2 atoms): 7 s on 16 vCPUs (AMD EPYC).", "HSE06 single point of a reference in our DFT code, 2 runs (1 to 29 atoms): 24 to 716 s each on 8 vCPUs (AMD EPYC).", "r²SCAN+rVV10 single point, with a search for lower states, in our DFT code, 2 runs (54 atoms): 110 to 203 s each on 8 vCPUs (AMD EPYC).", "r²SCAN+rVV10 single point of a reference in our DFT code, 2 runs (1 to 29 atoms): 4 to 79 s each on 8 vCPUs (AMD EPYC)."]}